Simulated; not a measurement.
{"formula": "SrBiGaO4", "space_group": "Cmcm", "property": "Bader charges", "method": {"name": "r²SCAN, with Bader's analysis of the density", "program": "our DFT code", "known_error": "In our tests on over 100 crystals, our DFT code's and VASP's mean charges of an element differed by 0.01 e in the median, and by about 0.3 e at most, in perchlorates, where our DFT code's match a calculation with all the electrons."}, "notes": ["A Bader charge is not an oxidation state: in a salt it's usually smaller, and in an alloy it also counts how the atoms share the space.", "Our own script averages the atoms' charges, and gives any maximum of the density on a bond between two like atoms of a non-metal or metalloid to those atoms.", "The values leave out spin–orbit coupling.", "The remaining notes are on the crystal's structure and ground state.", "With spin–orbit coupling a gap in r²SCAN is usually too narrow, so it needn't be nearer the real one than the gap without."], "structure": {"cell": {"a": 6.179, "b": 9.577, "c": 7.538}, "sites": [["Sr", "4a", 0, 0, 0], ["Bi", "4c", 0, 0.3252, 0.25], ["Ga", "4c", 0, 0.6396, 0.25], ["O", "8f", 0, 0.2622, 0.5464], ["O", "8g", 0.2205, 0.4983, 0.25]], "relaxed_in": "r²SCAN", "starting_structure": "a calculated one from the Alexandria database"}, "values": {"mean_charges_e": {"Sr": 1.65, "Bi": 1.84, "Ga": 1.85, "O": -1.33}, "mean_basin_volumes_Å3": {"Sr": 17.1, "Bi": 20.8, "Ga": 9.1, "O": 16.1}}, "ground_state": {"method": "r²SCAN", "program": "our DFT code", "energy_above_hull_meV_per_atom": 106, "magnetic_order": "none"}, "notes_on_the_results": {"notes": ["The remaining notes are on the crystal's structure and ground state.", "Without spin–orbit coupling, a wide gap in r²SCAN of an oxide of Bi is typically within about 10% of the measured edge of absorption."]}, "run_times": {"this_property": ["Our DFT code, r²SCAN single point with Bader charges (14 atoms, 180 k-points): 21 s on 4 vCPUs (AMD EPYC)."]}}